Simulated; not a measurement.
{"formula": "Sc2ZrSnB", "space_group": "P4/mmm", "property": "electric field gradients and quadrupole couplings", "method": {"name": "r²SCAN", "program": "dft", "known_error": "In our tests on 74 crystals, 83 quadrupole couplings of various elements lay typically 10% from the measured ones, and within 25% four times in five, though small ones can be far off."}, "notes": ["The gradients are for atoms at rest. Vzz is the tensor's principal value of largest size. A coupling is the size of eQVzz/h, for the isotope's tabulated quadrupole moment Q (Stone, IAEA, INDC(NDS)-0833, 2021).", "Spin–orbit coupling is left out, which can move the gradients at and beside Sn. In our tests it moved some heavy elements' by next to nothing, and Bi's in Bi₂Se₃ by over half."], "caution": "Some of these results are doubtful; see the notes after them.", "values": {"sites": {"Sc": {"Vzz_1e21_V_per_m2": -11.1, "asymmetry": 0.15, "isotope": "45Sc", "quadrupole_coupling_size_MHz": 59.2, "highest_NQR_line_MHz": 12.7}, "Zr": {"Vzz_1e21_V_per_m2": -28.8, "asymmetry": 0.0, "isotope": "91Zr", "quadrupole_coupling_size_MHz": 123, "highest_NQR_line_MHz": 36.8}, "Sn": {"Vzz_1e21_V_per_m2": -0.55, "asymmetry": 0.0}, "B": {"Vzz_1e21_V_per_m2": -0.25, "asymmetry": 0.0, "Vzz_axis": "along c (towards a neighbouring Zr)", "isotope": "11B", "quadrupole_coupling_size_MHz": 0.246, "highest_NQR_line_MHz": 0.123}}}, "structure": {"cell": {"a": 4.621, "c": 4.665}, "sites": [["Sc", "2e", 0, 0.5, 0.5], ["Zr", "1a", 0, 0, 0], ["Sn", "1c", 0.5, 0.5, 0], ["B", "1b", 0, 0, 0.5]], "relaxed_in": "r²SCAN", "starting_structure": "a calculated one from the Alexandria database"}, "ground_state": {"method": "r²SCAN", "program": "dft", "energy_above_hull_meV_per_atom": 76, "magnetic_order": "none"}, "notes_on_the_results": {"notes": ["By Löwdin's projections, B's p orbital along the axis of Vzz holds 0.99 electrons, and the two across it 0.97 each on average. These counts move charge from anions to cations, so they compare only between sites with like neighbours, and to about 0.03 electron. In our tests an imbalance of under 0.2 electron followed the gradient poorly.", "At Sc, Zr and Sn, a coarser mesh of k-points may change the gradient by up to a quarter, or by 0.04 × 10²¹ V/m² where it is small."]}, "run_times": {"this_property": ["r²SCAN single point with electric field gradients, 2 runs (5 atoms): 10 s (1,764 k-points) and 16 s (3,888 k-points) on 4 vCPUs (AMD EPYC).", "r²SCAN single point (5 atoms, 864 k-points): 10 s on 4 vCPUs (AMD EPYC).", "Together these used 2.4 vCPU-minutes."]}}